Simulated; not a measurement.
{"formula": "Ac6ReO12", "space_group": "R-3", "property": "relaxed structure and formation energy", "method": {"name": "r²SCAN", "program": "dft", "known_error": "On oxides and halides in our tests, it missed measured formation enthalpies by 0.07 eV per atom and volumes by 1% on average."}, "notes": ["A learned potential took the relaxation's first steps, and DFT finished it. No distortion of lower symmetry was looked for, except any that an order of spins or orbitals brings, so the crystal may be unstable against one.", "The values with spin–orbit coupling rest on a further run, with no atom moved and the spins started along c. All the others leave it out.", "The hull is built from a list of measured and predicted phases of these elements, in the same method. Most of those were relaxed by a learned potential and then loosely by DFT, which in a few left the potential's cell as it was.", "In our tests the cohesive energies of 22 transition metals missed by 0.4 eV per atom on average, and a compound carries its elements' errors in proportion.", "A label such as O1 counts that element's sites, in the structure's order.", "The formation energy is relative to fcc Ac, hcp Re and O₂ molecules.", "Our list of phases has no other structure of this formula, so none was compared.", "Actinium has no stable isotope, so this crystal is radioactive.", "The magnetic orders were compared without spin–orbit coupling, which is strong on Re, and can change which is lowest.", "r²SCAN can choose the wrong magnetic order, or give one to a crystal that really has none."], "caution": "Some of these results are doubtful; see the notes after them.", "values": {"formation_energy_eV_per_atom": -3.267, "energy_above_hull_meV_per_atom": 41, "cohesive_energy_eV_per_atom": 6.57, "band_gap_eV": 0.38, "gap_is_direct": false, "least_direct_gap_eV": 0.45, "density_g_per_cm3": 8.64, "volume_Å3_per_atom": 17.6, "magnetic_order": "ferromagnetic", "kind_of_order_is_decided_in_this_method": false, "net_moment_μB_per_formula_unit": 1.0, "formation_energy_with_spin_orbit_eV_per_atom": -3.263, "band_gap_with_spin_orbit_eV": 0.31, "dimensions_of_bonding": 3, "is_polar": false, "nearest_neighbours_Å": {"Re–O": 1.95, "Ac–O": 2.42}, "neighbours": {"Ac": "7 O at 2.42 to 2.84 Å", "Re": "6 O at 1.95 Å [ReO₆ octahedron, angles 86 to 94°]", "O1": "1 Re at 1.95 Å and 3 Ac (1 at 2.66, 1 at 2.74 and 1 at 2.84 Å)", "O2": "4 Ac at 2.42 to 2.52 Å"}, "shortest_distances_of_other_pairs_Å": {"Ac–Re": 3.88, "Ac–Ac": 3.89}, "lowest_mixture_of_other_formulas": [{"formula": "Ac2O3", "space_group": "P-3m1", "share_of_atoms": 0.439, "formation_energy_eV_per_atom": -3.6, "structure_is_from": "the Materials Project"}, {"formula": "Ac3ReO8", "space_group": "P2_1/c", "share_of_atoms": 0.421, "formation_energy_eV_per_atom": -3.088, "structure_is_by_analogy": true}, {"formula": "Ac2ReO5", "space_group": "I4/m", "share_of_atoms": 0.14, "formation_energy_eV_per_atom": -3.057, "structure_is_by_analogy": true}], "energy_above_that_mixture_meV_per_atom": 41}, "structure": {"cell": {"a": 10.646, "c": 10.222}, "sites": [["Ac", "18f", 0.0496, 0.2555, 0.6514], ["Re", "3a", 0, 0, 0], ["O", "18f", 0.0394, 0.171, 0.8979], ["O", "18f", 0.0404, 0.2289, 0.4062]], "relaxed_in": "r²SCAN", "before_relaxation": {"source": "a calculated one from the Alexandria database", "space_group": "R-3", "cell": {"a": 10.686, "c": 10.273}, "sites": [["Ac", "18f", 0.0488, 0.2552, 0.6509], ["Re", "3a", 0, 0, 0], ["O", "18f", 0.0387, 0.1717, 0.8963], ["O", "18f", 0.0397, 0.2286, 0.406]]}}, "notes_on_the_results": {"notes": ["Through its 7 O, Ac shares edges with 8 Ac and 1 Re, and corners with 2 Ac and 1 Re. Through its 6 O, Re shares edges with 6 Ac, and corners with 6 Ac.", "The relaxed crystal is itself among the listed phases, one built by analogy with a form of Tm₆ReO₁₂.", "The magnetic order is undecided, since the lowest states are too close to rank with confidence. The spins lie 7.0 Å or more apart and hardly couple, so they would be paramagnetic at all but the lowest temperatures.", "The gap depends on the order: in r²SCAN and on the same k-points, another state, with opposed spins and no net moment, has a gap that is 0.06 eV wider.", "The band gap is indirect, from Γ to the zone-boundary point k = (0, 1, 0.5). Both edges of the gap belong to the majority spin. The least direct gap within one spin lies at Γ. Here k is in the reciprocal axes of the conventional cell.", "Without a U, the gap in r²SCAN of a compound with moments on an open d shell can be several times too narrow."]}, "run_times": {"relaxation_and_ground_state": ["The learned potential PET-MAD, first guess at the structure, which DFT may not use (19 atoms): 12 s on 4 vCPUs (Intel Xeon).", "r²SCAN single point, 2 runs (19 atoms): 40 s (4×4×4 k-mesh, light settings) and 99 s (54 k-points, spin-polarised) on 4 vCPUs (Intel Xeon).", "r²SCAN single point, 6 runs (spin-polarised): from 22 s (19 atoms, 4×4×4 k-mesh, light settings) to 2.8 min (38 atoms, 64 k-points) on 16 vCPUs (Intel Xeon), summing to 7.2 min.", "r²SCAN relaxation (19 atoms, 81 k-points, spin-polarised, 7 steps): 1.7 min on 16 vCPUs (Intel Xeon).", "r²SCAN single point with band energies, 3 runs (19 atoms, spin-polarised): from 38 s (54 k-points, bands at 14 k-points) to 76 s (128 k-points, bands at 80 k-points) on 16 vCPUs (Intel Xeon), summing to 2.9 min.", "r²SCAN+SOC single point with band energies (19 atoms, 54 k-points, bands at 14 k-points): 6.0 min on 16 vCPUs (Intel Xeon).", "Together these used 4.9 vCPU-hours."]}}